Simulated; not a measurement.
{"formula": "Co2Al5", "space_group": "P6_3/mmc", "property": "relaxed structure and ground state", "method": {"name": "B3LYP", "program": "dft", "in_general": "The crystal is relaxed with density functional theory in a plane-wave PAW code, using B3LYP, a hybrid functional that was fitted to molecules, with a fifth of exact exchange, with spin. DFT starts from a learned potential's guess (PET-MAD or PET-OMat) where that lies near the starting structure, and from the starting structure too where the guess goes far. A few collinear magnetic orders are tried wherever a moment survives, and the relaxation keeps the starting symmetry unless such an order lowers it. All this is at 0 K, for perfectly ordered crystals, without zero-point energy, spin–orbit coupling, a Hubbard U or long-range dispersion forces. Here r²SCAN relaxes each crystal first and searches its magnetic orders. B3LYP then relaxes it again on a coarser k-mesh, and its energy is corrected to the usual mesh by the change that r²SCAN shows between the two. In HSE06, where we tested it, that leaves an error of about 2 meV per atom in an insulator, and up to 20 in a metal. Where both functionals give a crystal no moments and a gap of over 0.15 eV, and r²SCAN shows that the coarser mesh displaces its structure, that is corrected in the same way.", "caveats": ["The hcp Co that was compared keeps the crystal's symmetry. In our tests in HSE06, a state of its d orbitals with lower symmetry lay up to 0.11 eV per atom below that, though still above fcc Co."]}, "notes": ["B3LYP began from r²SCAN's result, and ran on a coarser k-mesh. Its energy is corrected to the usual mesh by the change that r²SCAN shows between the two, which in a metal leaves it uncertain by 5 to 20 meV per atom.", "The hcp Co that was compared keeps the crystal's symmetry. In our tests in HSE06, a state of its d orbitals with lower symmetry lay up to 0.11 eV per atom below that, though still above fcc Co."], "values": {"volume_Å3_per_atom": 13.72, "density_g_per_cm3": 4.37, "formation_energy_eV_per_atom": -0.413, "band_gap_eV": 0.0, "magnetic_order": "none"}, "structure": {"cell": {"a": 7.652, "c": 7.578}, "sites": [["Co", "2c", "1/3", "2/3", 0.25], ["Co", "6h", 0.8696, 0.7392, 0.25], ["Al", "2a", 0, 0, 0], ["Al", "6h", 0.532, 0.064, 0.25], ["Al", "12k", 0.1939, 0.3878, 0.0611]], "relaxed_in": "B3LYP", "starting_structure": "a measured one from the Crystallography Open Database", "before_relaxation": {"space_group": "P6_3/mmc", "cell": {"a": 7.656, "c": 7.539}, "sites": [["Co", "2c", "1/3", "2/3", 0.25], ["Co", "6h", 0.872, 0.744, 0.25], ["Al", "2a", 0, 0, 0], ["Al", "6h", 0.533, 0.066, 0.25], ["Al", "12k", 0.196, 0.392, 0.061]]}}, "measured": ["Measured at an unlisted temperature: a = 7.656 Å and c = 7.539 Å (Bradley and Cheng, Zeitschrift für Kristallographie, 1938; COD 1010445). Cells that old were often given in kX units, and so may be 0.2% too short. The relaxed volume is 0.4% larger. In the measured cell, the relaxed fractional coordinates put every atom within 0.04 Å of its measured place."], "notes_on_the_results": {"notes": ["Relaxed Co₂Al₅: space group P6_3/mmc, 28 atoms in the primitive cell, 13.72 Å³ per atom, 4.37 g/cm³", "Neighbours: Co1 has 9 Al (6 at 2.34 and 3 at 2.63 Å). Co2 has 10 Al at 2.37 to 2.68 Å and 2 Co at 2.99 Å [icosahedron]. Al1 has 6 Co at 2.56 Å and 6 Al at 2.61 Å [icosahedron]. Al2 has 3 Co (2 at 2.37 and 1 at 2.63 Å) and 8 Al (4 at 2.74 and 4 at 2.98 Å). Al3 has 4 Co (1 at 2.34, 1 at 2.50 and 2 at 2.68 Å) and 8 Al at 2.61 to 2.98 Å.", "Formation energy: −0.413 eV per atom, from ferromagnetic fcc Co (space group Fm-3m; B3LYP puts this form 191 meV per atom lower than hcp Co) and fcc Al (space group Fm-3m).", "Magnetism: no moments. No lower state with moments came from a search in r²SCAN, or from a start with high spins in B3LYP.", "r²SCAN had relaxed the crystal to 13.48 Å³ per atom.", "Band gap (B3LYP): none, so it is a metal."]}, "run_times": {"this_calculation": ["The learned potential PET-OMat, first guess at the structure, which DFT may not use (28 atoms): 12 s on 4 vCPUs (AMD EPYC).", "r²SCAN single point, 9 runs (28 atoms): from 11 s (3×3×3 k-mesh, spin-polarised) to 77 s (5×5×5 k-mesh, spin-polarised, light settings) on 4 vCPUs, summing to 4.0 min.", "r²SCAN single point, 4 runs: from 6 s (28 atoms, 7×7×7 k-mesh) to 40 s (56 atoms, 90 k-points, spin-polarised, light settings) on 16 vCPUs (AMD EPYC), summing to 89 s.", "r²SCAN relaxation (28 atoms, 5×5×5 k-mesh, 7 steps): 20 s on 4 vCPUs (AMD EPYC 9R45).", "B3LYP single point (28 atoms, 4×4×4 k-mesh): 7.5 min on 16 vCPUs (Intel Xeon).", "B3LYP single point, 2 runs (28 atoms, 4×4×4 k-mesh, spin-polarised): 4.4 to 4.7 min each on 32 vCPUs (AMD EPYC).", "B3LYP relaxation (28 atoms, 4×4×4 k-mesh, 5 steps): 16 min on 16 vCPUs (Intel Xeon).", "Together these used 12 vCPU-hours."]}}